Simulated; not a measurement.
{"title": "H₂O breaking the Si–Si back bond of (*Si)₂(*SiH)Si(OH), on Si(100)-(2×1), with one OH and one H on each dimer, and every OH on the same side of the row", "sort": "cleavage of a back bond", "process": "chemical etching, by neutral molecules or atoms in a vacuum, with no ions, light or solvent", "equation": "(*Si)₂(*SiH)Si(OH) + H₂O(g) → (*Si)(*SiH)Si(OH)₂ + *SiH", "notation": "A star marks an atom that is bound to the rest of the solid, a dot a dangling bond, and (g) one molecule or atom in the gas.", "surface": "Si(100)-(2×1), with one OH and one H on each dimer, and every OH on the same side of the row.", "molecules": ["H₂O, water"], "series": [{"series": "A molecule breaks one of a surface atom's bonds (the proton's relay: none; the surface: Si(100)-(2×1), with one OH and one H on each dimer, and every OH on the same side of the row; the site: 1; the bond: to *Si (a back bond); the atom's end groups: (OH); the atom's bonds to the solid: 3)", "what_changes": "the etchant", "here": "H₂O"}, {"series": "A molecule breaks one of a surface atom's bonds (the etchant: H₂O; the surface: Si(100)-(2×1), with one OH and one H on each dimer, and every OH on the same side of the row; the site: 1; the bond: to *Si (a back bond); the atom's end groups: (OH); the atom's bonds to the solid: 3)", "what_changes": "the proton's relay", "here": "none"}, {"series": "A molecule breaks one of a surface atom's bonds (the etchant: H₂O; the proton's relay: none; the surface: Si(100)-(2×1), with one OH and one H on each dimer, and every OH on the same side of the row; the site: 1; the atom's end groups: (OH); the atom's bonds to the solid: 3; the kind of bond: one to the solid)", "what_changes": "the bond", "here": "to *Si (a back bond)"}, {"series": "A molecule breaks one of a surface atom's bonds (the etchant: H₂O; the proton's relay: none; the atom's end groups: (OH); the atom's bonds to the solid: 3; the kind of bond: one to the solid)", "what_changes": "the surface and its site, and where an atom has unlike bonds the one that breaks", "here": "Si(100)-(2×1), with one OH and one H on each dimer, and every OH on the same side of the row; site 1; (*Si)₂(*SiH)Si(OH); bond to *Si (a back bond)"}], "method": {"slab": "The slab was cut from the bulk crystal, with 7 atomic layers and an H-capped back. The lowest 2 layers and their H are held. The best arrangements from annealing with the learned potential PET-MAD-S were at most 0.01 eV lower in DFT. For this record DFT relaxed all but the 32 held atoms of the slab's 84 (Si₅₆H₂₄O₄), in a periodic cell of 10.87 by 10.87 Å at 90° (1.18 nm²) that is 25 Å high.", "dft": "Plane-wave PAW DFT, with a cutoff of 540 eV (around which the plane waves fade out), a 2×2 mesh of k-points shifted from Γ by 0.5 and 0.5 of a step, Gaussian smearing of 0.01 eV and a dipole correction. Each gas is one molecule in a box, at the same cutoff. Structures were converged on r²SCAN+rVV10's own forces, to 0.03 eV/Å unless a doubt says otherwise, by our optimiser, in which a learned potential only chooses the next point. Each energy is then a single point with a search for lower electronic states, magnetic ones included. The values in HSE06-D3(BJ), rev-vdW-DF2, RPBE and ωB97M-V are such single points on r²SCAN+rVV10's structures, and not those methods' own minima or saddles. RPBE has no dispersion term, so can put a state that dispersion binds, as it does a large adsorbed molecule, far too high. The values on a finer k-mesh are single points on the same structures.", "search": "Paths were searched with the potential PET-MAD (PET-MAD-S 1.6, learned from r²SCAN without spin), with D3(BJ) added. From 2 choices of reacting atoms it relaxed 179 poses with the bonds half made, tried to climb from 26 of them to saddles, and drove the bonds from 16 other starts, and found 42 paths, repeats included. 5 of the lowest paths were then tried in DFT. The record gives one that runs downhill from the gas if there is one, and otherwise the lowest, preferring those without side reactions. Each saddle has a negative curvature in DFT, and was followed down on both sides. A lower path, or another reaction altogether, may exist. Any barrier between the gas and the path's start wasn't searched for in DFT. Beside those counts, a second search from 40 new starts, with another learned potential, offered DFT two further paths. The path that is given came from it. The lowest product was also sought by a second search, from new starts.", "clusters": "A value “on a cluster” is the slab's in ωB97M-V, plus the named method's less ωB97M-V's on H18O2Si9, which is cut from each structure around the reacting atoms, with H on its 13 cut bonds. A gas is its own cluster. Those runs are the DFT code's, all-electron and scalar-relativistic, with the functionals in x2c-TZVPPall with added diffuse functions, and with no counterpoise correction. CCSD(T) is on restricted Hartree–Fock orbitals, with a frozen core and frozen natural orbitals, in x2c-TZVPPall, and MP2 adds the step to x2c-QZVPPall with diffuse functions, without extrapolating. Whatever the cluster leaves out, such as most of a molecule's binding by dispersion, stays the hybrid's. As a test of the cut, the change from r²SCAN+rVV10 to ωB97M-V in the barrier differs by 0.06 eV between cluster and slab, or 3% of that value.", "zero_point_terms": "They are harmonic, from the vibrations of 13 atoms at and around the reacting bonds, with all the others held.", "warnings": "The optimiser's points go through the program's interface for dynamics, which can warn of a trajectory's energy whenever the search jumps to an unrelated structure. A real change of electronic state at a given structure shows against its single point, and is then listed as a doubt."}, "known_errors": ["Where 17 saddles from the same search were set against experiments, mostly for small molecules on silicon and metals, r²SCAN+rVV10's energy from the gas was off by 0.38 eV on average (70% of their mean size), and too low in 16. Against seven measured activation energies of eliminations from silanes, halodisilanes and germanes in the gas, r²SCAN+rVV10 with zero-point terms was off by 0.18 eV on average (8%), and missed our mark on the changes between like reactions (0.28 eV off, or about 100% of their mean size). On those molecules ωB97M-V (7%) and CCSD(T) (5%) met our marks. The highest step of one atom's removal didn't predict the measured activation energies of eight whole etches of Si and SiO₂, and missed our mark. Three of those, all by halogens or their atoms, had a stage for which no path to a stable product was found, and the other five were off by 0.8 eV on average (about 80%).", "In a random 44 steps with a whole barrier, a harder search from another seed moved that by a mean 0.04 eV (3%), and lowered no highest saddle by over 0.05 eV, but in two it found only a barrier 0.3 or 0.5 eV (5 or 48%) higher. Of eight with a partial or stray path, it lowered one by 1.05 eV (75% of those barriers' mean). Of 11 with no barrier, it gave a saddle in one. ", "Energies are electronic ones, extrapolated to no smearing, with no zero-point, thermal or entropy terms and no spin–orbit coupling. They hold for this slab and coverage, and the slab's size wasn't varied for this case."], "reacting_bonds": {"mechanism_searched": "The reacting Si atom gains OH, and the Si atom from which it parts gains H.", "site_and_mechanism": "directly", "bonds_to_form": ["Si49–O85", "Si41–H86"], "bonds_to_break": ["O85–H86", "Si49–Si41"]}, "outcome": "One saddle was found on the path.", "values": [{"quantity": "barrier", "definition": "The energy of the saddle less that of the adsorbed complex. The path itself starts 0.24 eV above the latter, and no barrier between those two was calculated.", "eV": {"r²SCAN+rVV10": 1.61, "CCSD(T) on a cluster": 1.77, "HSE06-D3(BJ)": 1.65, "rev-vdW-DF2": 1.59, "RPBE": 1.75, "ωB97M-V": 1.65, "r²SCAN+rVV10 on a finer k-mesh": 1.61}, "agreement": "The slab's 4 methods with dispersion span 0.06 eV, or 4% of r²SCAN+rVV10's value.", "zero_point_term_to_add_eV": {"r²SCAN+rVV10": -0.09}}, {"quantity": "saddle's energy from the gas", "definition": "The energy of the saddle less that of the reactants apart. It's negative where the saddle lies below the gas's level.", "eV": {"r²SCAN+rVV10": 0.91, "CCSD(T) on a cluster": 1.15, "HSE06-D3(BJ)": 0.99, "rev-vdW-DF2": 0.94, "RPBE": 1.47, "ωB97M-V": 1.01, "r²SCAN+rVV10 on a finer k-mesh": 0.91}, "agreement": "The slab's 4 methods with dispersion agree on the sign, and span 0.10 eV, or 11% of r²SCAN+rVV10's value. RPBE, without dispersion, has the same sign as r²SCAN+rVV10.", "zero_point_term_to_add_eV": {"r²SCAN+rVV10": 0.01}}, {"quantity": "reverse barrier", "definition": "The energy of the saddle less that of the path's end.", "eV": {"r²SCAN+rVV10": 1.52, "CCSD(T) on a cluster": 1.68, "HSE06-D3(BJ)": 1.39, "rev-vdW-DF2": 1.44, "RPBE": 1.39, "ωB97M-V": 1.65, "r²SCAN+rVV10 on a finer k-mesh": 1.51}, "agreement": "The slab's 4 methods with dispersion span 0.26 eV, or 17% of r²SCAN+rVV10's value.", "zero_point_term_to_add_eV": {"r²SCAN+rVV10": 0.0}}, {"quantity": "adsorption energy", "definition": "The energy of the adsorbed complex less that of the reactants apart. It's negative where the gas binds, before it reacts. Only places near the reacting sites were searched.", "eV": {"r²SCAN+rVV10": -0.7, "CCSD(T) on a cluster": -0.62, "HSE06-D3(BJ)": -0.66, "rev-vdW-DF2": -0.65, "RPBE": -0.28, "ωB97M-V": -0.63, "r²SCAN+rVV10 on a finer k-mesh": -0.7}, "agreement": "The slab's 4 methods with dispersion agree on the sign, and span 0.07 eV, or 10% of r²SCAN+rVV10's value. RPBE, without dispersion, has the same sign as r²SCAN+rVV10.", "zero_point_term_to_add_eV": {"r²SCAN+rVV10": 0.11}}, {"quantity": "reaction energy", "definition": "The energy of the path's end less that of the reactants apart. It's negative where the step releases energy. The product is the minimum in which this path ends, and may not be the lowest.", "eV": {"r²SCAN+rVV10": -0.61, "CCSD(T) on a cluster": -0.53, "HSE06-D3(BJ)": -0.4, "rev-vdW-DF2": -0.5, "RPBE": 0.08, "ωB97M-V": -0.63, "r²SCAN+rVV10 on a finer k-mesh": -0.6}, "agreement": "The slab's 4 methods with dispersion agree on the sign, and span 0.23 eV, or 38% of r²SCAN+rVV10's value. RPBE, without dispersion, has the opposite sign to r²SCAN+rVV10.", "zero_point_term_to_add_eV": {"r²SCAN+rVV10": 0.02}}], "rate_constants": {"about": "log₁₀ of rates in s⁻¹ over one saddle at one site, by harmonic transition-state theory. Each takes its method's energies, and r²SCAN+rVV10's quantum vibrations of the atoms that the zero-point terms cover, with those under 50 cm⁻¹ raised to that. The spread is that of the methods with dispersion. It isn't the whole error, since tunnelling, other paths, anharmonic motion and the other atoms' entropy are left out. None is given where a barrier is too low for the theory, or from a molecule that the method binds by under 3kT. They haven't been checked against measurements, and aren't rates of growth or etching.", "tables": [{"of": "From the gas over the saddle. It's for a free site and an ideal gas at 1 Torr, and holds while adsorbed molecules mostly desorb again. None is given where they would mostly fill the site.", "rates": [{"celsius": 25, "log10_per_second": {"r²SCAN+rVV10": null, "CCSD(T) on a cluster": -17.3, "HSE06-D3(BJ)": -14.6, "rev-vdW-DF2": -13.7, "RPBE": -22.8, "ωB97M-V": -15.1}}, {"celsius": 250, "log10_per_second": {"r²SCAN+rVV10": -6.8, "CCSD(T) on a cluster": -9.1, "HSE06-D3(BJ)": -7.6, "rev-vdW-DF2": -7.1, "RPBE": -12.2, "ωB97M-V": -7.8}, "spread_in_decades": 2.3}, {"celsius": 600, "log10_per_second": {"r²SCAN+rVV10": -3.2, "CCSD(T) on a cluster": -4.6, "HSE06-D3(BJ)": -3.7, "rev-vdW-DF2": -3.4, "RPBE": -6.5, "ωB97M-V": -3.8}, "spread_in_decades": 1.4}]}, {"of": "From the adsorbed complex over the saddle. The molecule can desorb instead, so this doesn't rank gases by how readily they react.", "rates": [{"celsius": 25, "log10_per_second": {"r²SCAN+rVV10": -13.3, "CCSD(T) on a cluster": -16.1, "HSE06-D3(BJ)": -14.1, "rev-vdW-DF2": -13.0, "RPBE": -15.8, "ωB97M-V": -14.0}, "spread_in_decades": 3.1}, {"celsius": 250, "log10_per_second": {"r²SCAN+rVV10": -2.3, "CCSD(T) on a cluster": -3.9, "HSE06-D3(BJ)": -2.7, "rev-vdW-DF2": -2.1, "RPBE": -3.7, "ωB97M-V": -2.7}, "spread_in_decades": 1.8}, {"celsius": 600, "log10_per_second": {"r²SCAN+rVV10": 3.5, "CCSD(T) on a cluster": 2.6, "HSE06-D3(BJ)": 3.3, "rev-vdW-DF2": 3.6, "RPBE": null, "ωB97M-V": 3.3}, "spread_in_decades": 1.0}]}, {"of": "Backwards from the path's end over the saddle.", "rates": [{"celsius": 25, "log10_per_second": {"r²SCAN+rVV10": -12.9, "CCSD(T) on a cluster": -15.7, "HSE06-D3(BJ)": -10.9, "rev-vdW-DF2": -11.6, "RPBE": -10.8, "ωB97M-V": -15.1}, "spread_in_decades": 4.8}, {"celsius": 250, "log10_per_second": {"r²SCAN+rVV10": -1.8, "CCSD(T) on a cluster": -3.4, "HSE06-D3(BJ)": -0.7, "rev-vdW-DF2": -1.1, "RPBE": -0.6, "ωB97M-V": -3.1}, "spread_in_decades": 2.7}, {"celsius": 600, "log10_per_second": {"r²SCAN+rVV10": 4.1, "CCSD(T) on a cluster": 3.1, "HSE06-D3(BJ)": 4.8, "rev-vdW-DF2": 4.5, "RPBE": 4.8, "ωB97M-V": 3.3}, "spread_in_decades": 1.7}]}]}, "notes": ["A separate search over sites and conformers found no product of this equation alone that lies more than 0.05 eV below this path's.", "HSE06-D3(BJ)'s values are less sure, since the program warned of the saddle (dispersion reference change)."], "states": {"about": "All of these are r²SCAN+rVV10's, unless a key names another method. An atom's number is its place in the cell, and a bonded neighbour is any atom within about 1.3 times the sum of the covalent radii, which at a saddle can be a mere contact. Energies count from the surface before the step, with any arriving gas far away. An imaginary wavenumber is from DFT's curvature along a direction that the optimiser's model gave, so its size is a lower limit. Stiff vibrations are the harmonic ones above 1300 cm⁻¹, of the atoms around the reacting bonds alone. Bader's charges are left out where their basins were doubtful, and on a slab with covalent bonds between like atoms, where their signs can mislead. Löwdin's are on another scale, and are too positive by the electrons that their orbitals miss, as their mean shows. A slab's gap and edges are those of the whole thin slab at its k-points, surface states and underside included, so they aren't the material's own. Those points omit Γ, so they can overstate even the slab's gap, and serve only to compare states. Where a molecule has no bound empty level, its LUMO is a state of its box. The dipole is the whole cell's, and is positive where its positive end is on top.", "in_order": [{"state": "the surface before the step", "is": "a minimum", "lengths_Å": {"Si49–Si41": 2.36}, "stiff_vibrations_per_cm": [2147, 3814], "bonded_neighbours_Å": {"Si41": "Si37 2.35, Si50 2.35, Si49 2.36, Si34 2.37", "Si49": "O73 1.67, Si48 2.35, Si41 2.36, Si52 2.42"}, "loewdin_charges_e": {"Si41": -0.06, "Si49": 0.62, "mean of all atoms": 0.04}, "gap_eV": {"r²SCAN+rVV10": 1.54, "HSE06-D3(BJ)": 1.99}, "band_edges_from_the_vacuum_eV": {"r²SCAN+rVV10": {"highest_filled": -4.92, "lowest_empty": -3.38}, "HSE06-D3(BJ)": {"highest_filled": -5.22, "lowest_empty": -3.23}}, "dipole_e_Å": 0.22}, {"state": "the arriving gas", "is": "a molecule of H₂O", "lengths_Å": {"O85–H86": 0.96}, "stiff_vibrations_per_cm": [1642, 3811, 3913], "bonded_neighbours_Å": {"O85": "H86 0.96, H87 0.96", "H86": "O85 0.96"}, "loewdin_charges_e": {"O85": -0.73, "H86": 0.43, "mean of all atoms": 0.04}, "homo_lumo_gap_eV": {"r²SCAN+rVV10": 7.22, "HSE06-D3(BJ)": 7.97}}, {"state": "the adsorbed complex", "is": "a minimum off the path, the lowest that was found with the gas whole, which may lie at another site", "energy_eV": -0.7, "lengths_Å": {"O85–H86": 0.96, "O85–H84": 1.69, "H87–O73": 1.81}, "stiff_vibrations_per_cm": [1630, 2156, 3529, 3767, 3823], "bonded_neighbours_Å": {"O73": "H74 0.97, Si49 1.68", "H84": "O83 0.99", "O85": "H86 0.96, H87 0.98", "H86": "O85 0.96", "H87": "O85 0.98"}, "loewdin_charges_e": {"O73": -0.73, "H84": 0.41, "O85": -0.69, "H86": 0.41, "H87": 0.41, "mean of all atoms": 0.04}, "gap_eV": {"r²SCAN+rVV10": 1.54, "HSE06-D3(BJ)": 1.98}, "dipole_e_Å": 0.02}, {"state": "the path's start", "is": "a minimum", "energy_eV": -0.46, "lengths_Å": {"Si49–O85": 3.61, "Si41–H86": 3.22, "O85–H86": 0.97, "Si49–Si41": 2.37}}, {"state": "the saddle", "is": "a saddle", "energy_eV": 0.91, "lengths_Å": {"Si49–O85": 1.83, "Si41–H86": 2.01, "O85–H86": 1.06, "Si49–Si41": 3.13}, "angles_deg": {"H86–O85–Si49": 95, "Si41–Si49–O85": 69, "O85–H86–Si41": 153, "Si49–Si41–H86": 44}, "imaginary_wavenumber_per_cm": 233, "stiff_vibrations_per_cm": [1348, 2115, 2122, 3686, 3811], "bonded_neighbours_Å": {"Si41": "Si37 2.33, Si50 2.34, Si34 2.35", "Si49": "O73 1.70, O85 1.83, Si48 2.36, Si52 2.39", "O85": "H87 0.97, H86 1.06, Si49 1.83", "H86": "O85 1.06"}, "loewdin_charges_e": {"Si41": -0.29, "Si49": 0.89, "O85": -0.58, "H86": 0.33, "mean of all atoms": 0.04}, "gap_eV": {"r²SCAN+rVV10": 1.27, "HSE06-D3(BJ)": 1.68}, "dipole_e_Å": 0.44}, {"state": "the path's end", "is": "a minimum", "energy_eV": -0.61, "lengths_Å": {"Si49–O85": 1.64, "Si41–H86": 1.49, "O85–H86": 2.43, "Si49–Si41": 3.58}, "stiff_vibrations_per_cm": [2133, 2134, 3717, 3805], "bonded_neighbours_Å": {"Si41": "H86 1.49, Si37 2.32, Si34 2.33, Si50 2.34", "Si49": "O85 1.64, O73 1.68, Si52 2.41, Si48 2.44", "O85": "H87 0.97, Si49 1.64", "H86": "Si41 1.49"}, "loewdin_charges_e": {"Si41": 0.11, "Si49": 1.08, "O85": -0.75, "H86": -0.09, "mean of all atoms": 0.04}, "gap_eV": {"r²SCAN+rVV10": 1.65, "HSE06-D3(BJ)": 2.1}, "dipole_e_Å": 0.25}]}, "structures": {"about": "Positions in Å of the reacting groups and the atoms that hold them, with the vacuum along +z. The minima and saddles are r²SCAN+rVV10's. The slab is periodic in its plane, so two bonded atoms may be printed a cell apart.", "the path's start": "Si34 2.72 8.15 12.50; Si37 5.43 5.44 12.26; Si41 4.14 6.72 13.76; Si48 1.43 4.00 13.70; Si49 3.23 4.88 14.93; Si50 5.96 7.66 14.92; Si52 4.95 3.20 14.92; O73 2.70 5.19 16.51; O85 2.64 8.16 16.34; H86 3.59 8.26 16.53; H87 2.45 7.23 16.52", "the saddle": "Si34 2.76 8.15 12.45; Si37 5.40 5.42 12.26; Si41 4.08 6.68 13.72; Si48 1.40 3.95 13.79; Si49 3.04 4.29 15.45; Si50 5.88 7.63 14.88; Si52 5.06 3.10 14.97; O73 2.54 3.48 16.85; O85 2.89 5.88 16.35; H86 3.28 6.46 15.55; H87 3.44 5.99 17.14", "the path's end": "Si34 2.71 8.22 12.37; Si37 5.45 5.39 12.19; Si41 4.19 6.82 13.52; Si48 1.43 3.95 13.92; Si49 3.05 4.25 15.73; Si50 5.90 7.62 14.90; Si52 5.03 3.07 15.03; O73 2.39 3.19 16.86; O85 3.24 5.56 16.70; H86 3.28 5.93 14.30; H87 3.82 6.31 16.49"}, "run_times": ["search for the step's paths with the learned potential PET-MAD and D3(BJ) (87 atoms): 2,329 s on 16 vCPUs (AMD EPYC).", "starts for a second search with the learned potential PET-MAD and D3(BJ) (87 atoms): 272 s on 8 vCPUs (AMD EPYC).", "searches for saddles and their ends with a learned potential, and not DFT (87 atoms): 41 s on one shared H100.", "single points on a second search's paths with the learned potential PET-MAD and D3(BJ) (87 atoms): 99 s on 4 vCPUs (AMD EPYC).", "r²SCAN+rVV10 relaxation, with the learned potential PET-MAD choosing the steps, 9 runs (84 to 87 atoms): 34 to 98 s each on 16 vCPUs (AMD EPYC, Intel Xeon).", "r²SCAN+rVV10 single point, with a search for lower electronic states, 13 runs (84 to 87 atoms): 55 to 176 s each on 16 vCPUs (AMD EPYC, Intel Xeon).", "r²SCAN+rVV10 relaxation of a molecule in the DFT code, with the learned potential PET-MAD choosing the steps (3 atoms): 9 s on 8 vCPUs (AMD EPYC).", "r²SCAN+rVV10 single point of a molecule in the DFT code, with a search for lower electronic states, 2 runs (3 atoms): 13 to 20 s each on 8 vCPUs (AMD EPYC).", "r²SCAN+rVV10 search for saddles and their ends in the DFT code, with the learned potential PET-MAD choosing the steps (87 atoms): 864 s on 16 vCPUs (Intel Xeon).", "search for the lowest product with the learned potential PET-MAD and D3(BJ) (87 atoms): 369 s on 16 vCPUs (Intel Xeon).", "first guesses at the step's saddles with the learned potential PET-MAD and D3(BJ) (87 atoms): 320 s on 16 vCPUs (AMD EPYC).", "relaxations with a learned potential, and not DFT (87 atoms): 18 s on one shared H100.", "checks of the proposed structures with the learned potential PET-MAD and D3(BJ) (87 atoms): 15 s on 8 vCPUs (AMD EPYC).", "rev-vdW-DF2 single point of a molecule in the DFT code, with a search for lower electronic states (3 atoms): 9 s on 8 vCPUs (AMD EPYC).", "RPBE single point of a molecule in the DFT code, with a search for lower electronic states (3 atoms): 6 s on 8 vCPUs (AMD EPYC).", "HSE06-D3(BJ) single point of a molecule in the DFT code, with a search for lower electronic states (3 atoms): 11 s on 8 vCPUs (AMD EPYC).", "ωB97M-V single point of a molecule in the DFT code, with a search for lower electronic states (3 atoms): 30 s on 8 vCPUs (AMD EPYC).", "rev-vdW-DF2 single point, with a search for lower electronic states (84 atoms): 54 s on 16 vCPUs (AMD EPYC).", "RPBE single point, with a search for lower electronic states (84 atoms): 24 s on 16 vCPUs (AMD EPYC).", "HSE06-D3(BJ) single point, with a search for lower electronic states (84 atoms): 12 s on one H200.", "ωB97M-V single point, with a search for lower electronic states (84 atoms): 30 s on one H200.", "rev-vdW-DF2 single points on 3 structures in the DFT code, with a search for lower electronic states (87 atoms): 153 s on 16 vCPUs (AMD EPYC).", "RPBE single points on 3 structures in the DFT code, with a search for lower electronic states (87 atoms): 119 s on 16 vCPUs (AMD EPYC).", "HSE06-D3(BJ) single points on 3 structures in the DFT code, with a search for lower electronic states (87 atoms): 49 s on one H200.", "ωB97M-V single points on 3 structures in the DFT code, with a search for lower electronic states (87 atoms): 89 s on one H200.", "r²SCAN+rVV10 single points on 3 structures in the DFT code, with a search for lower electronic states (87 atoms): 484 s on 16 vCPUs (AMD EPYC).", "r²SCAN+rVV10 force constants by finite differences in the DFT code, 4 runs (84 to 87 atoms): 554 to 834 s each on 16 vCPUs (Intel Xeon).", "r²SCAN+rVV10 force constants by finite differences in the DFT code (3 atoms): 32 s on 8 vCPUs (AMD EPYC).", "single points of a molecule or a capped cluster in HSE06-D3(BJ), ωB97M-V, r²SCAN+rVV10, in a triple-zeta basis, in the DFT code, 5 runs (3 to 29 atoms): 2 to 55 s each on 8 vCPUs (AMD EPYC, Intel Xeon).", "CCSD(T) of a molecule or a capped cluster in a triple-zeta basis, with MP2 in a quadruple-zeta one, in the DFT code, 4 runs (26 to 29 atoms): 151 to 311 s each on 32 vCPUs (AMD EPYC, Intel Xeon).", "CCSD(T) of a molecule or a capped cluster in a triple-zeta basis, with MP2 in a quadruple-zeta one, in the DFT code (3 atoms): 3 s on 8 vCPUs (AMD EPYC)."]}